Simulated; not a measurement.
{"formula": "Mg2Co12P7", "space_group": "P-6", "property": "relaxed structure and formation energy", "method": {"name": "r²SCAN", "program": "dft", "known_error": "On magnetic metals in our tests, it missed measured formation enthalpies by 0.08 eV per atom and volumes by 2% on average. Its competing phases and elements may have used one too. Put on one zero, their energies agreed within 0.13 meV per atom in nine of ten, but about one magnetic run in fifty ended in another state."}, "notes": ["A learned potential took the relaxation's first steps, and DFT finished it. No distortion of lower symmetry was looked for, except any that an order of spins or orbitals brings, so the crystal may be unstable against one.", "The hull is built from a list of measured and predicted phases of these elements, in the same method. Most of those were relaxed by a learned potential and then loosely by DFT, which in a few left the potential's cell as it was.", "In our tests the cohesive energies of 22 transition metals missed by 0.4 eV per atom on average, and a compound carries its elements' errors in proportion.", "The states at the Fermi level are averaged over about 0.1 eV.", "A label such as Mg1 counts that element's sites, in the structure's order.", "Our list of phases has no other structure of this formula, so none was compared.", "r²SCAN puts the magnetic metals Cr, Fe and Co too low in energy beside many of their compounds, so one that has been made can seem unstable, most of all where that element is among its competing phases. In our tests, the formation energies of CoSb, Co₂P, Zr₂Co, HfCo₂, FeGe, FeSi and Cr₃Si lay about 0.1 to 0.2 eV per atom above measured ones, but those of Pt's alloys with Cr or Fe (CrPt₃, FePt, FePt₃ and Fe₃Pt) lay about as far below.", "r²SCAN can give a metal moments that are too large, or that the real one lacks, and can choose the wrong order."], "values": {"formation_energy_eV_per_atom": -0.528, "energy_above_hull_meV_per_atom": 0, "cohesive_energy_eV_per_atom": 4.52, "band_gap_eV": 0.0, "states_at_fermi_level_per_eV_per_atom": 0.42, "unenhanced_sommerfeld_coefficient_mJ_per_K2_per_mol_of_atoms": 1.0, "density_g_per_cm3": 6.85, "volume_Å3_per_atom": 11.23, "magnetic_order": "ferromagnetic", "kind_of_order_is_decided_in_this_method": true, "net_moment_μB_per_formula_unit": 4.01, "dimensions_of_bonding": 3, "is_polar": false, "nearest_neighbours_Å": {"Co–P": 2.11, "Mg–P": 2.72}, "neighbours": {"Mg1 and Mg2": "6 P at 2.72 to 2.75 Å [MgP₆ trigonal prism]", "Co1 and Co3": "4 P at 2.17 to 2.27 Å and 5 Co at 2.50 to 2.64 Å [CoP₄ tetrahedron, angles 100 to 114°]", "Co2": "4 P (1 at 2.11, 1 at 2.19 and 2 at 2.22 Å) and 7 Co (3 at 2.50 and 4 at 2.63 Å) [CoP₄ tetrahedron, angles 98 to 115°]", "Co4": "5 P (1 at 2.23, 2 at 2.39 and 2 at 2.50 Å) and 7 Co (1 at 2.60, 4 at 2.63 and 2 at 2.64 Å)", "P1": "9 Co (3 at 2.11 and 6 at 2.50 Å)", "P2": "7 Co at 2.17 to 2.39 Å and 2 Mg at 2.72 Å", "P3": "7 Co at 2.17 to 2.27 Å and 2 Mg at 2.75 Å"}, "shortest_distances_of_other_pairs_Å": {"Mg–Co": 2.83, "Mg–Mg": 3.47}, "lowest_mixture_of_other_formulas": [{"formula": "Co2P", "space_group": "Fm-3m", "share_of_atoms": 0.809, "formation_energy_eV_per_atom": -0.455, "structure_is_by_analogy": true}, {"formula": "Mg3P2", "space_group": "Ia-3", "share_of_atoms": 0.159, "formation_energy_eV_per_atom": -0.824, "structure_is_from": "the Materials Project"}, {"formula": "Co", "share_of_atoms": 0.032}], "energy_above_that_mixture_meV_per_atom": -29}, "measured": ["Measured at an unlisted temperature: a = 9.012 Å and c = 3.504 Å (Hellmann and Mewis, Zeitschrift für anorganische und allgemeine Chemie 627, 1357, 2001; COD 1531392). The relaxed volume is 4.3% smaller. In the measured cell, the relaxed fractional coordinates put every atom within 0.02 Å of its measured place.", "Measured: volume 11.74 Å³/atom (diffraction)."], "structure": {"cell": {"a": 8.862, "c": 3.467}, "sites": [["Mg", "1a", 0, 0, 0], ["Mg", "1d", "1/3", "2/3", 0.5], ["Co", "3j", 0.104, 0.396, 0], ["Co", "3j", 0.3924, 0.215, 0], ["Co", "3k", 0.0503, 0.7734, 0.5], ["Co", "3k", 0.5339, 0.0992, 0.5], ["P", "1e", "2/3", "1/3", 0], ["P", "3j", 0.079, 0.6271, 0], ["P", "3k", 0.2589, 0.0423, 0.5]], "relaxed_in": "r²SCAN", "before_relaxation": {"source": "a measured one from the Crystallography Open Database", "space_group": "P-6", "cell": {"a": 9.012, "c": 3.504}, "sites": [["Mg", "1a", 0, 0, 0], ["Mg", "1d", "1/3", "2/3", 0.5], ["Co", "3j", 0.1055, 0.3965, 0], ["Co", "3j", 0.3927, 0.2144, 0], ["Co", "3k", 0.0498, 0.7738, 0.5], ["Co", "3k", 0.5345, 0.099, 0.5], ["P", "1e", "2/3", "1/3", 0], ["P", "3j", 0.077, 0.6254, 0], ["P", "3k", 0.2581, 0.0426, 0.5]]}}, "notes_on_the_results": {"notes": ["The formation energy is relative to hcp Mg, ferromagnetic fcc Co (lower in r²SCAN than its usual form) and black P (measured enthalpies start from red P or else from white P, which lies higher).", "The Co₂P in the mixture lies 50 meV per atom below a measured form, which is in space group Pnma (COD 9009202).", "The relaxed crystal is itself among the listed phases, one from the Materials Project, and the Materials Project or the COD lists a sample in its space group."]}, "run_times": {"relaxation_and_ground_state": ["r²SCAN single point, 2 runs (21 atoms): 21 s (275 k-points, light settings) and 24 s (63 k-points, spin-polarised) on 4 vCPUs (AMD EPYC).", "r²SCAN single point, 15 runs (spin-polarised): from 18 s (21 atoms, 275 k-points, light settings) to 8.4 min (84 atoms, 144 k-points) on 16 vCPUs, summing to 30 min.", "r²SCAN relaxation, 3 runs (spin-polarised, 6 steps): from 56 s (21 atoms, 275 k-points) to 5.3 min (84 atoms, 75 k-points) on 16 vCPUs (AMD EPYC), summing to 8.4 min.", "r²SCAN single point (21 atoms, 275 k-points, spin-polarised, light settings): 5.1 min on 32 vCPUs (AMD EPYC).", "r²SCAN single point with band energies (21 atoms, 576 k-points, bands at 144 k-points, spin-polarised): 73 s on 16 vCPUs (AMD EPYC).", "Together these used 13 vCPU-hours."]}}